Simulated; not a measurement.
{"formula": "Si2ON2", "space_group": "Cmc2_1", "property": "a dopant's or impurity's charge states, levels and formation energy", "of": {"defect": "interstitial K"}, "series": ["Guests between the atoms in Si2ON2 (Cmc2_1)", "K between the atoms in different crystals"], "results": {"r²SCAN": {"method": {"name": "r²SCAN supercell at one k-point, searched from several starting structures in PBEsol, corrected for its size, and set against HSE06's band edges, with the energies of the states that are stable or nearly so from a larger supercell of 160 atoms", "program": "VASP 6.6.1 for the supercells and the alignment of the band edges, and our DFT code for the host's permittivities, gap in HSE06 and competing phases, with our own scripts for the search, the relaxations and the size correction", "known_error": "As it's run here, against 10 measured levels of interstitials (all in Si or Ge), this method was 0.08 eV off on average, or 7% of the gap (18% at worst), where guessing mid-gap is 27% off. Any that it didn't find in the gap (2) count as at its edge. That passed our mark. The tests of the method as it's run here weren't blind: the calculation, and our rules for which values count, were refined after results on those cases had been seen, though nothing was fitted to them. Formation energies were checked only for 8 interstitial 3d metals in Si, and were 0.43 eV (16%) from measured ones on average, and mostly too low.", "formation_energies": "They are VASP's, all raised by 0.01 eV, which is our DFT code's difference from it on single points at a charge of +1, each with its own elements. That is because VASP's PAW files here are lighter."}, "values": {"host_band_gap_in_HSE06_eV": 6.62, "stable_charges": [1], "further_charges_may_be_stable": true, "transition_levels": [], "formation_energy_with_fermi_level_at_valence_band_top_eV": {"+1": -2.48}, "formation_energy_with_fermi_level_in_mid_gap_eV": 0.83, "growth_for_these_energies": {"favours_the_defect": "most", "chemical_potentials_from_elements_at_0_K_eV": {"K": -0.7}, "in_equilibrium_with": ["elemental Si", "solid Si₃N₄ from the Materials Project", "solid KSi₂O₃N (structure from our own calculations)"]}}, "bader_charges": {"method": "Bader's partition of r²SCAN's density in our DFT code, on VASP's structures and spins, in units of e. They are usually much smaller than formal charges.", "doubt": "For this defect, or for many in silicon, our DFT code warned of the partition, or left some electrons in basins without a nucleus. So all these charges may be far off.", "by_the_cell's_charge": {"+1": {"guest": 0.79, "nearest_neighbours": [{"element": "Si", "count": 2, "mean_charge": 3.26, "in_the_perfect_crystal": 3.26}, {"element": "O", "count": 3, "mean_charge": -1.7, "in_the_perfect_crystal": -1.7}, {"element": "N", "count": 6, "mean_charge": -2.41, "in_the_perfect_crystal": -2.41}]}, "−1": {"guest": 0.77, "nearest_neighbours": [{"element": "Si", "count": 2, "mean_charge": 3.25, "in_the_perfect_crystal": 3.26}, {"element": "O", "count": 3, "mean_charge": -1.7, "in_the_perfect_crystal": -1.7}, {"element": "N", "count": 6, "mean_charge": -2.4, "in_the_perfect_crystal": -2.41}]}, "−2": {"guest": 0.79, "nearest_neighbours": [{"element": "Si", "count": 1, "mean_charge": 3.25, "in_the_perfect_crystal": 3.26}, {"element": "O", "count": 3, "mean_charge": -1.71, "in_the_perfect_crystal": -1.7}, {"element": "N", "count": 5, "mean_charge": -2.4, "in_the_perfect_crystal": -2.41}]}}}, "second_code": {"method": "Our DFT code repeated the stable states in r²SCAN as single points on VASP's structures and spins, with its own PAW files and its own energies of the elements. It then searched each for a lower electronic state, with the spin free and the atoms held. The structures, the band edges, any change in a larger supercell and any hydrogen-like estimate are taken from the first calculation, so those aren't checked.", "formation_energy_from_the_elements_in_mid_gap": {"VASP_eV": 0.12, "dft_eV": 0.13, "difference_as_percent": 11.9}, "search_by_charge": {"+1": "It found no state more than 0.05 eV lower.", "−1": "It found no state more than 0.05 eV lower.", "−2": "It found no state more than 0.05 eV lower."}}}, "HSE06": {"method": {"name": "HSE06 supercell at one k-point, with the atoms relaxed from where r²SCAN left them after a search in PBEsol, and corrected for its size, with r²SCAN's changes of energy in a larger supercell of 160 atoms", "program": "Our DFT code, after the semilocal runs in VASP 6.6.1, with our own scripts for the search, the relaxations and the size correction", "known_error": "As it's run here, against 9 measured levels of interstitials (all in Si or Ge), this method was 0.13 eV off on average, or 12% of the gap (28% at worst), where guessing mid-gap is 26% off. Any that it didn't find in the gap (2) count as at its edge. That missed our pass mark, since it lacked over a fifth of the levels. It gave no value for 1 more. The tests of the method as it's run here weren't blind: the calculation, and our rules for which values count, were refined after results on those cases had been seen, though nothing was fitted to them."}, "values": {"host_band_gap_eV": 6.6, "stable_charges": [1], "further_charges_may_be_stable": true, "transition_levels": []}}, "DD-RSH-CAM": {"method": {"name": "DD-RSH-CAM supercell at one k-point, with the atoms relaxed from where r²SCAN left them after a search in PBEsol, and corrected for its size, with r²SCAN's changes of energy in a larger supercell of 160 atoms", "program": "Our DFT code, after the semilocal runs in VASP 6.6.1, with our own scripts for the search, the relaxations and the size correction", "known_error": "As it's run here, against 9 measured levels of interstitials (all in Si or Ge), this method was 0.23 eV off on average, or 20% of the gap (54% at worst), and mostly too high, where guessing mid-gap is 26% off. Any that it didn't find in the gap (2) count as at its edge. That missed our pass mark, since it lacked over a fifth of the levels. It gave no value for 1 more. The tests of the method as it's run here weren't blind: the calculation, and our rules for which values count, were refined after results on those cases had been seen, though nothing was fitted to them."}, "values": {"host_band_gap_eV": 8.13, "stable_charges": [1], "further_charges_may_be_stable": true, "transition_levels": []}}}, "agreement": "The functionals r²SCAN, HSE06 and DD-RSH-CAM agree that this defect can turn positive (a donor level), and that it is stable at a charge of +1. A level counts here however deep it is, and needn't dope the crystal. Further charges may be stable in each. These results aren't independent: the hybrids start from r²SCAN's structures and spins, or from each other's, and try no other charge, and r²SCAN takes HSE06's band edges.", "formation_energy_from_the_elements_in_mid_gap": {"about": "The guest comes from its element at 0 K, and any atom that it replaces returns to its own, so no compound limits their chemical potentials. The Fermi level is in the middle of HSE06's gap, and each method has its own lowest charge there. The elements have r²SCAN's structures and magnetic orders in each method, but for weak moments and moves worth under 0.05 eV, and any change that r²SCAN found in a larger supercell is added in each. Unless it's noted otherwise, the r²SCAN and rev-vdW-DF2 values are VASP's, shifted by our DFT code's difference from it on single points in r²SCAN. The HSE06 value comes from the same code and supercells as its levels, with no dispersion forces. The rev-vdW-DF2 value comes from single points in VASP on r²SCAN's structures and spins, at each charge within 0.5 eV of the lowest in r²SCAN. HSE06's and rev-vdW-DF2's formation energies haven't been checked against measurements.", "r²SCAN": {"program": "VASP, shifted towards our DFT code", "charge": 1, "energy_eV": 0.13}, "HSE06": {"program": "our DFT code", "charge": 1, "energy_eV": 0.46, "by_charge_with_fermi_level_at_valence_band_top_eV": {"+1": -2.84}}, "rev-vdW-DF2": {"program": "VASP, shifted towards our DFT code", "charge": 1, "energy_eV": 0.22}, "agreement": {"on_the_sign": "they agree", "spread_eV": 0.33, "spread_as_percent_of_the_mean_size": 122}}, "explaining_quantities": {"about": "These are for the first supercell, and the charges that came out stable, except those whose energy is only an estimate. Each functional relaxes from the last one's structure, and stops once it's predicted to gain under 8 meV more (16 in r²SCAN, after its first step), so distances may be a few hundredths of an Å off its own minimum, or still the last one's. One k-point can split bonds that should be equal, by as much as 6% for a soft centre in a narrow gap, and so a splitting of that size doesn't show a real distortion. A guest's move off its site may be false too. Orbitals are Kohn–Sham ones at the supercell's one k-point, which misses the band edges, and count from that functional's own valence-band top with no correction for the cell's charge, so they aren't transition levels. The nearest atoms needn't all be bonded.", "host_band_edges_on_r²SCAN's_structure_with_the_mean_potentials_aligned": {"r²SCAN": {"valence_band_top_eV": 0.0, "conduction_band_bottom_eV": 5.63}, "HSE06": {"valence_band_top_eV": -0.72, "conduction_band_bottom_eV": 5.9}}, "host_static_permittivity_in_r²SCAN_principal_values": [5.4, 6.1, 6.5], "r²SCAN": {"moments_and_shares": "within VASP's atomic spheres", "by_charge": {"+1": {"no_atom_moved_in_this_functional": true, "nearest_atoms_Å": {"O": [2.42, 2.52, 2.7], "N": [2.61, 2.61, 2.85, 2.85, 2.97, 2.98], "Si": [2.93, 2.93]}, "largest_move_of_a_host_atom_Å": 0.19, "the_cell's_moment_μB": 0, "highest_filled_orbital": {"eV": -0.17, "percent_on_the_guest": 0}, "lowest_empty_orbital": {"eV": 6.06, "percent_on_the_guest": 6}}, "-1": {"is_settled": false, "nearest_atoms_Å": {"O": [2.44, 2.51, 2.71], "N": [2.61, 2.61, 2.86, 2.87, 3.01, 3.01], "Si": [2.93, 2.93]}, "largest_move_of_a_host_atom_Å": 1.22, "the_cell's_moment_μB": 0, "highest_filled_orbital": {"eV": 2.4, "percent_on_the_guest": 2}, "lowest_empty_orbital": {"eV": 5.71, "percent_on_the_guest": 7}}, "-2": {"is_settled": false, "nearest_atoms_Å": {"O": [2.46, 2.54, 2.69], "N": [2.63, 2.71, 2.72, 2.94, 2.95, 3.07], "Si": [2.97, 3.03]}, "largest_move_of_a_host_atom_Å": 1.68, "the_cell's_moment_μB": 1, "moment_on_the_guest_μB": 0.0, "highest_filled_orbital": {"eV": 4.35, "percent_on_the_guest": 1}, "lowest_empty_orbital": {"eV": 5.63, "percent_on_the_guest": 2}}}}, "HSE06": {"moments_and_shares": "Hirshfeld's and Voronoi's, in our DFT code", "by_charge": {"+1": {"nearest_atoms_Å": {"O": [2.4, 2.51, 2.72], "N": [2.61, 2.62, 2.85, 2.85, 2.97, 2.97], "Si": [2.93, 2.93]}, "largest_move_of_a_host_atom_Å": 0.17, "the_cell's_moment_μB": 0, "highest_filled_orbital": {"eV": -0.19, "percent_on_the_guest": 0}, "lowest_empty_orbital": {"eV": 7.02, "percent_on_the_guest": 1}}, "-1": {"is_settled": false, "nearest_atoms_Å": {"O": [2.45, 2.52, 2.71], "N": [2.6, 2.61, 2.86, 2.87, 3.01, 3.01], "Si": [2.93, 2.93]}, "largest_move_of_a_host_atom_Å": 1.22, "the_cell's_moment_μB": 0, "highest_filled_orbital": {"eV": 2.62, "percent_on_the_guest": 2}, "lowest_empty_orbital": {"eV": 6.7, "percent_on_the_guest": 3}}, "-2": {"is_settled": false, "nearest_atoms_Å": {"O": [2.46, 2.54, 2.69], "N": [2.63, 2.71, 2.72, 2.94, 2.95, 3.07], "Si": [2.97, 3.03]}, "largest_move_of_a_host_atom_Å": 1.67, "the_cell's_moment_μB": 1, "moment_on_the_guest_μB": 0.0, "highest_filled_orbital": {"eV": 4.81, "percent_on_the_guest": 0}, "lowest_empty_orbital": {"eV": 6.53, "percent_on_the_guest": 0}}}}, "DD-RSH-CAM": {"moments_and_shares": "Hirshfeld's and Voronoi's, in our DFT code", "by_charge": {"+1": {"nearest_atoms_Å": {"O": [2.42, 2.52, 2.72], "N": [2.63, 2.63, 2.83, 2.84, 2.93, 2.93], "Si": [2.92, 2.93]}, "largest_move_of_a_host_atom_Å": 0.13, "the_cell's_moment_μB": 0, "highest_filled_orbital": {"eV": -0.21, "percent_on_the_guest": 0}, "lowest_empty_orbital": {"eV": 8.58, "percent_on_the_guest": 2}}, "-1": {"is_settled": false, "nearest_atoms_Å": {"O": [2.45, 2.53, 2.71], "N": [2.61, 2.61, 2.85, 2.86, 2.97, 2.98], "Si": [2.93, 2.93]}, "largest_move_of_a_host_atom_Å": 1.26, "the_cell's_moment_μB": 0, "highest_filled_orbital": {"eV": 2.76, "percent_on_the_guest": 2}, "lowest_empty_orbital": {"eV": 8.32, "percent_on_the_guest": 3}}, "-2": {"is_settled": false, "nearest_atoms_Å": {"O": [2.47, 2.56, 2.7, 3.07], "N": [2.63, 2.72, 2.72, 2.93, 2.93, 3.04], "Si": [2.98, 3.03]}, "largest_move_of_a_host_atom_Å": 1.67, "the_cell's_moment_μB": 1, "moment_on_the_guest_μB": 0.0, "highest_filled_orbital": {"eV": 5.31, "percent_on_the_guest": 0}, "lowest_empty_orbital": {"eV": 8.23, "percent_on_the_guest": 1}}, "-3": {"is_settled": false, "nearest_atoms_Å": {"O": [2.49, 2.57, 2.77], "N": [2.57, 2.6, 2.72, 2.87, 3.0], "Si": [2.98, 3.08]}, "largest_move_of_a_host_atom_Å": 1.67, "the_cell's_moment_μB": 0, "highest_filled_orbital": {"eV": 3.94, "percent_on_the_guest": 0}, "lowest_empty_orbital": {"eV": 8.43, "percent_on_the_guest": 1}}}}}, "structure": {"host": {"relaxed_in": "r²SCAN", "relaxed_by": "our DFT code", "cell": {"a": 8.885, "b": 5.501, "c": 4.856}, "sites": [["Si", "8b", 0.1768, 0.1507, 0], ["O", "4a", 0, 0.2111, 0.0515], ["N", "8b", 0.2182, 0.1241, 0.6551]], "starting_structure": "a measured one from the Crystallography Open Database"}, "defect_in_r²SCAN": {"supercell_vectors_Å": [[8.885, -5.501, 0.0], [-8.885, -5.501, 0.0], [0.0, -5.501, -9.712]], "the_16_nearest_atoms_from_the_guest_by_charge_Å": {"+1": [["O", 0.0, -2.41, 0.22], ["O", 0.0, 1.03, -2.3], ["N", -2.03, 1.46, 0.74], ["N", 2.03, 1.46, 0.75], ["O", 0.0, 1.0, 2.51], ["N", 2.43, -1.29, 0.72], ["N", -2.44, -1.29, 0.72], ["Si", -2.92, 0.2, -0.03], ["Si", 2.92, 0.2, -0.03], ["N", -2.44, 0.06, -1.69], ["N", 2.45, 0.06, -1.68], ["Si", 1.6, -2.61, -0.03], ["Si", -1.61, -2.62, -0.03], ["O", 0.0, 3.14, 0.19], ["Si", -1.61, 1.33, 2.41], ["Si", 1.61, 1.33, 2.41]], "-1, not settled": [["O", 0.0, 2.43, 0.17], ["O", 0.0, -0.86, -2.36], ["N", 2.04, -1.44, 0.74], ["N", -2.04, -1.45, 0.74], ["O", 0.0, -0.95, 2.54], ["N", -2.43, 1.32, 0.72], ["N", 2.44, 1.33, 0.72], ["Si", -2.92, -0.21, -0.02], ["Si", 2.92, -0.21, -0.02], ["N", 2.49, -0.03, -1.69], ["N", -2.5, -0.02, -1.69], ["Si", -1.61, 2.64, -0.03], ["Si", 1.62, 2.64, -0.03], ["Si", 1.61, -1.28, 2.37], ["Si", -1.61, -1.28, 2.37], ["Si", 1.58, -1.27, -2.49]], "-2, not settled": [["O", -0.18, 2.45, 0.18], ["O", -0.07, -1.05, -2.31], ["N", 2.07, -1.44, 0.77], ["O", -0.11, -1.11, 2.45], ["N", -2.14, -1.51, 0.69], ["N", 2.27, 1.31, 0.72], ["N", -2.57, 1.25, 0.68], ["N", 2.43, -0.07, -1.67], ["Si", 1.46, 2.59, 0.0], ["Si", -3.02, -0.25, -0.07], ["N", -2.54, -0.11, -1.72], ["O", -0.08, -3.1, 0.18], ["Si", 1.53, -1.32, 2.4], ["Si", -1.79, 2.64, -0.05], ["Si", 1.56, -1.31, -2.46], ["Si", -1.72, -1.44, 2.36]]}}}, "notes": {"on all the methods": ["Charges from +1 to −5 were calculated, in a supercell of 80 atoms whose images lie 10.4 Å apart. There, at one mean-value k-point, away from Γ, VASP relaxed 83 defect structures with PBEsol, and then, with r²SCAN, the best at each charge that the defect held. A relaxation stops, often at its first step in the second functional, once it is predicted to gain under 4 meV more in the first or 8 meV in the second (16 after its first step), and that gain is counted. One that runs out of steps may have up to 50 meV left. The size correction (after Kumagai and Oba) uses a static permittivity of 5.4 to 6.5 by axis. Of the structures in PBEsol, 40 began from random places, at charges of +1, −1, −2 and −3, and three of these came to no usable end. Where PBEsol left other forms near the best there, the lowest few were relaxed in r²SCAN too. That stage, with its finds carried to nearby charges, lowered the first supercell's own state by 0.59 eV at −2 and 0.40 eV at −3. Since the first supercell's size can decide between close structures, one more of them, at a charge of −3, was relaxed in r²SCAN in a larger one too. No clearly lower state came of that.", "Only its likeliest places and some random ones were calculated, so a lower one may have been missed.", "A guest that takes a host atom's site, and leaves that atom between the others, can count as this defect too, but the search often misses such forms. The values aren't compared with those of the two as separate defects, which may cost less.", "Only the nearest neighbours are listed, so longer bonds may be left out.", "Every value leaves out spin–orbit coupling, which in r²SCAN hardly changes the host's gap.", "The host was relaxed with its symmetry kept. On a coarser k-mesh that both codes took, VASP's gap with the supercell's PAW files differs from our DFT code's in HSE06 by +0.005 eV (+0.1%), and in DD-RSH-CAM by +0.015 eV (+0.2%).", "DD-RSH-CAM's share of exact exchange comes from the electronic permittivity in r²SCAN, and wasn't made self-consistent. Fitted to the screening in the random-phase approximation on r²SCAN's bands, its inverse range is 1.41 Å⁻¹.", "The search can still miss a lower structure. In 91 settled defects of a random sample, twelve further random starting structures at each charge that they held lowered the least energy at some Fermi level by over 0.1 eV in 11, in r²SCAN's first supercell. The median of those falls was 0.4 eV (17% of the gap), and the largest 1.9 eV. Counting unstable charges too, 27 of 424 states fell by over 0.1 eV. This record's values include no such further random structures.", "At a charge of −3, the stage with random starts replaced the search's earlier state, for a gain of under 0.5 eV. That earlier state may not have gone on to any larger supercell or hybrid, where it could be the lower. ", "To scale any error here, 0.1 eV is 1.5% of this crystal's gap in HSE06. The tests and other runs of ours that the methods' notes cite mostly used earlier builds of the programs."], "on r²SCAN": ["Aligned by the mean electrostatic potential, HSE06's valence-band top lies 0.72 eV below r²SCAN's, and its conduction-band bottom 0.27 eV above r²SCAN's, whose gap is 5.63 eV with the supercell's settings. Unless it is said below, a deep level stays put while those edges move, so its depth changes by that edge's shift.", "With r²SCAN, VASP also relaxed the states that are stable or nearly so in a larger supercell, of 160 atoms whose images lie 13.2 Å apart, and corrected them likewise. That changed their energies by −0.04 eV at +1, +0.03 eV at 0, +0.06 eV at 0 with the electron trapped, +0.06 eV at −1, +0.29 eV at −2 and +0.58 eV at −3. The results include those changes, while the structures and the relaxation that follows a capture are the first cell's. Any other charge takes the change of the nearest one that was repeated without a trapped carrier. Counting from the valence-band top, the first cell alone gave (+1/−1) at 5.40 eV; (−1/−2) at 6.13 eV. Not all of that is settled. A still larger cell might move (−1/−2) by up to as much again, either way.", "At a charge of +1, it has 3 O at 2.42 to 2.70 Å, 6 N at 2.61 to 2.98 Å and 2 Si at 2.93 Å. At a charge of −1, it has 3 O at 2.44 to 2.71 Å, 6 N at 2.61 to 3.01 Å and 2 Si at 2.93 Å, and one O atom has moved 1.2 Å away from it. At a charge of −2, with one unpaired electron and 55% of the atoms' spin on two Si and one N, it has 3 O at 2.46 to 2.69 Å, 5 N at 2.63 to 2.95 Å and 1 Si at 2.97 Å, and one O atom has moved 1.7 Å off its site.", "From its element at 0 K, whatever else that would form, it costs 0.70 eV less.", "The following capture's numbers are only for information, and aren't settled, since the energy of one of its two charges isn't. At a charge of 0 the defect can capture a hole from the valence-band top, which frees 5.65 eV. The atoms then move, by 3.9 amu^½ Å in mass-weighted distance, and give 3.16 eV to phonons, so the emission peaks at 2.49 eV. Of that relaxation, 0.31 eV is the correction for the cell's size, mostly for the ions' polarisation beyond it. The motion and its forces are only those within the cell. By the forces that set off that motion, the phonons' mean energy is 62 meV, and so the Huang–Rhys factor is 51. That makes the band 1.04 eV wide at half its height in the cold, and 1.14 eV at 300 K. The two states' parabolas cross 0.49 eV up, which is the classical barrier to capture without light. Any error in HSE06's gap passes into these energies. This capture is at the level (+1/0), 5.65 eV above the valence-band top and 0.97 eV below the conduction-band bottom. That isn't among the levels above, since the state at a charge of 0 misses being stable by 0.20 eV where it comes nearest. In that state the electron traps itself. 33% of its orbital is on one O, with 26% in all on two Si and 23% in all on two N nearby. The O's 2 bonds to Si, of 1.61 Å, lengthen by 0.08 Å. The angle between those two bonds closes from 152° to 102°.", "At a charge of −1 or −2 the defect has more electrons than its kind usually holds. The extra electrons may be trapped on the host's atoms beside it, and no run shows whether they would be lower if trapped far away.", "At a charge of −2 the last electron lies on the host, is repelled by the defect, and is bound by less than the conduction-band bottom moves from r²SCAN to HSE06, so that charge isn't counted. A charge more negative than 0 would be unusual for this defect, and isn't counted. Whether a charge more negative than +1 is stable isn't known, since that turns on an energy that this method can't give.", "These numbers aren't settled, and are only for information. With the Fermi level at the valence-band top, the formation energy came out at 3.17 eV at a charge of 0, 8.41 eV at −1, 14.77 eV at −2, 21.75 eV at −3, 29.55 eV at −4 and 37.30 eV at −5. Counted from the valence-band top, the runs put the level (+1/−1) at 5.45 eV and the level (−1/−2) at 6.36 eV.", "N₂ and O₂ are taken as no richer than at 1000 K and 1 bar, and all else is at 0 K. With the Fermi level less than 2.48 eV above the valence-band top its energy is below zero, so it would form until it had pushed the Fermi level back.", "HSE06 often makes so wide a gap too narrow, by a few tenths of an eV or, in the widest, by over 2 eV, so levels may lie further from one edge or both than is given, and one just inside the true gap may be missed. The edges' error also passes into the formation energies of charged states, and of those with a shallow or localised carrier.", "The chemical potentials rest on energies at 0 K in r²SCAN, by our DFT code, of the elements, the host and any competing phases, each relaxed within its symmetry and searched for lower magnetic states in small cells. Those phases were picked from lists of known and predicted crystals by earlier calculations and learned potentials' estimates, so one may have been missed. Unmeasured cells that seem to be only the host with a little of the guest weren't counted.", "The potentials depend on a compound of which our lists have no measured structure. If it isn't really so stable, the defect would usually cost less.", "Between the charges +1 and −1 this K's Bader charge changes by only 0.02 e, so the carriers that make that difference probably lie mostly on the host's atoms."], "on HSE06": ["Our DFT code then relaxed the perfect cell and eight of the defect's structures in HSE06, on the same lattice. The perfect cell's atoms hardly moved. The valence-band top and the gap of 6.60 eV are HSE06's by our DFT code for the crystal's own cell, whose atoms were relaxed likewise, but on a k-mesh and with its symmetry kept. That narrowed the gap by 0.02 eV.", "The study in r²SCAN has these doubts. At a charge of −2 the last electron lies on the host, is repelled by the defect, and is bound by less than the conduction-band bottom moves from r²SCAN to HSE06, so that charge isn't counted. A charge more negative than 0 would be unusual for this defect, and isn't counted. Whether a charge more negative than +1 is stable isn't known, since that turns on an energy that this method can't give. The hybrid started only from its structures, so a level beside a charge of −1 isn't settled here either.", "At each structure's end our DFT code searched for a lower electronic state, with the net spin free. The atoms were held in that search, so it can miss a state that is lower only once they have moved. For the states that count it found none more than 0.03 eV lower.", "With r²SCAN, VASP also relaxed the states that are stable or nearly so in a larger supercell, of 160 atoms whose images lie 13.2 Å apart, and corrected them likewise. That changed their energies by −0.04 eV at +1, +0.06 eV at 0, +0.06 eV at −1, +0.29 eV at −2 and +0.58 eV at −3. HSE06 wasn't run in that cell, and its energies at those charges are given the same changes. A still larger cell might move a level by up to as much again, either way. Any other charge takes the change of the nearest one that was repeated without a trapped carrier. Where its own electron is spread and not trapped, that state takes the change of the one without it.", "As the Fermi level rises through the gap, the defect's charge seems to go from +1 to −1, then −2. (+1/−1) isn't settled, and came out 5.42 eV above the valence-band top and 1.17 eV below the conduction-band bottom. It takes more than one electron at once (negative U), and there the charge 0 lies 0.85 eV higher. (−1/−2) isn't settled, and came out 6.33 eV above the valence-band top and 0.27 eV below the conduction-band bottom.", "Counting from the valence-band top, the study from r²SCAN's energies, in HSE06's gap of 6.62 eV on r²SCAN's structure, has (+1/−1) at 5.45 eV; (−1/−2) at 6.36 eV. Not all of that study's levels are settled.", "At a charge of +1, it has 3 O at 2.40 to 2.72 Å and 6 N at 2.61 to 2.97 Å. At a charge of −1, it has 3 O at 2.45 to 2.71 Å, 6 N at 2.60 to 3.01 Å and 2 Si at 2.93 Å, and one O atom has moved 1.2 Å away from it. At a charge of −2, with one unpaired electron and 55% of the atoms' spin on two Si, it has 3 O at 2.46 to 2.69 Å, 5 N at 2.63 to 2.95 Å and 1 Si at 2.97 Å, and one O atom has moved 1.7 Å off its site.", "The defect's own relaxation in HSE06 gained 0.01 eV at +1, 0.01 eV at 0, 0.01 eV at −1, 0.02 eV at −2, 0.05 eV at −3, 0.02 eV at −4 and 0.02 eV at −5.", "The following capture's numbers are only for information, and aren't settled, since one of its two states isn't counted as stable. At a charge of −2 the defect can capture a hole from the valence-band top, which frees 6.33 eV. The atoms then rearrange, by 10.8 amu^½ Å in mass-weighted distance, and give 0.74 eV to phonons, so the emission peaks at 5.59 eV. Of that relaxation, 0.11 eV is the correction for the cell's size, mostly for the ions' polarisation beyond it. The motion and its forces are only those within the cell. An atom moves by 1.5 Å or more, even to the nearest copy of the final structure. By the forces that set off that motion, the phonons' mean energy is 95 meV, and so the Huang–Rhys factor is 7.7. That makes the band 0.62 eV wide at half its height in the cold, and 0.64 eV at 300 K. The two states' parabolas cross 10.6 eV up, which is the classical barrier to capture without light. Any error in HSE06's gap passes into these energies.", "That near the conduction-band bottom, and at so high a charge, (−1/−2) may not lie in the gap at all, given the error of the correction for the cell's size. At a charge of −1 or −2 the defect has more electrons than its kind usually holds. The extra electrons may be trapped on the host's atoms beside it, and no run shows whether they would be lower if trapped far away.", "HSE06 often makes so wide a gap too narrow, by a few tenths of an eV or, in the widest, by over 2 eV, so levels may lie further from one edge or both than is given, and one just inside the true gap may be missed."], "on DD-RSH-CAM": ["Our DFT code then relaxed the perfect cell and eight of the defect's structures in DD-RSH-CAM, on the same lattice. The perfect cell's atoms moved by up to 0.09 Å, which gained 0.27 eV, and the defect's structures were given the same moves beforehand. The valence-band top and the gap of 8.13 eV are DD-RSH-CAM's by our DFT code for the crystal's own cell, whose atoms were relaxed likewise, but on a k-mesh and with its symmetry kept. That narrowed the gap by 0.09 eV. DD-RSH-CAM's share of exact exchange falls from 100% at short range to 31% at long range, which is the inverse of the crystal's electronic permittivity, and is half way between at 0.3 Å.", "The study in r²SCAN has these doubts. At a charge of −2 the last electron lies on the host, is repelled by the defect, and is bound by less than the conduction-band bottom moves from r²SCAN to HSE06, so that charge isn't counted. A charge more negative than 0 would be unusual for this defect, and isn't counted. Whether a charge more negative than +1 is stable isn't known, since that turns on an energy that this method can't give. The hybrid started only from its structures, so a level beside a charge of −1 isn't settled here either.", "At each structure's end our DFT code searched for a lower electronic state, with the net spin free. The atoms were held in that search, so it can miss a state that is lower only once they have moved. For the states that count it found none more than 0.03 eV lower.", "With r²SCAN, VASP also relaxed the states that are stable or nearly so in a larger supercell, of 160 atoms whose images lie 13.2 Å apart, and corrected them likewise. That changed their energies by −0.04 eV at +1, +0.06 eV at 0, +0.06 eV at −1, +0.29 eV at −2 and +0.58 eV at −3. DD-RSH-CAM wasn't run in that cell, and its energies at those charges are given the same changes. A still larger cell might move a level by up to as much again, either way. Any other charge takes the change of the nearest one that was repeated without a trapped carrier. Where its own electron is spread and not trapped, that state takes the change of the one without it.", "As the Fermi level rises through the gap, the defect's charge seems to go from +1 to −1, then −2, then −3. (+1/−1) isn't settled, and came out 6.69 eV above the valence-band top and 1.43 eV below the conduction-band bottom. It takes more than one electron at once (negative U), and there the charge 0 lies 0.68 eV higher. (−1/−2) isn't settled, and came out 7.62 eV above the valence-band top and 0.51 eV below the conduction-band bottom. (−2/−3) isn't settled, and came out 7.96 eV above the valence-band top and 0.17 eV below the conduction-band bottom.", "Counting from the valence-band top, the study from r²SCAN's energies, in HSE06's gap of 6.6 eV, has (+1/−1) at 5.45 eV; (−1/−2) at 6.36 eV. That puts (+1/−1) 1.17 eV and (−1/−2) 0.26 eV below HSE06's conduction-band bottom. Not all of that study's levels are settled.", "At a charge of +1, it has 3 O at 2.42 to 2.72 Å, 6 N at 2.63 to 2.93 Å and 2 Si at 2.93 Å. At a charge of −1, it has 3 O at 2.45 to 2.71 Å, 6 N at 2.61 to 2.98 Å and 2 Si at 2.93 Å, and one O atom has moved 1.3 Å away from it. At a charge of −2, with one unpaired electron and 55% of the atoms' spin on two Si, it has 3 O at 2.47 to 2.70 Å, 6 N at 2.63 to 3.04 Å and 1 Si at 2.98 Å, and one O atom has moved 1.7 Å off its site. At a charge of −3, it has 3 O at 2.49 to 2.77 Å, 5 N at 2.57 to 3.00 Å and 1 Si at 2.98 Å, and one O atom has moved 1.7 Å off its site.", "The defect's own relaxation in DD-RSH-CAM gained 0.05 eV at +1, 0.35 eV at 0, 0.06 eV at −1, 0.18 eV at −2, 0.33 eV at −3, 0.23 eV at −4 and 0.27 eV at −5.", "The following capture's numbers are only for information, and aren't settled, since one of its two states isn't counted as stable. At a charge of −2 the defect can capture a hole from the valence-band top, which frees 7.62 eV. The atoms then rearrange, by 10.8 amu^½ Å in mass-weighted distance, and give 0.93 eV to phonons, so the emission peaks at 6.69 eV. Of that relaxation, 0.12 eV is the correction for the cell's size, mostly for the ions' polarisation beyond it. The motion and its forces are only those within the cell. An atom moves by 1.5 Å or more, even to the nearest copy of the final structure. By the forces that set off that motion, the phonons' mean energy is 87 meV, and so the Huang–Rhys factor is 11. That makes the band 0.67 eV wide at half its height in the cold, and 0.69 eV at 300 K. The two states' parabolas cross 12.0 eV up, which is the classical barrier to capture without light. Any error in DD-RSH-CAM's gap passes into these energies.", "That near the conduction-band bottom, and at so high a charge, (−2/−3) may not lie in the gap at all, given the error of the correction for the cell's size. At a charge of −1 or −2 or −3 the defect has more electrons than its kind usually holds. The extra electrons may be trapped on the host's atoms beside it, and no run shows whether they would be lower if trapped far away.", "In our tests on oxides of Zn, Cd or main-group metals, DD-RSH-CAM's gap was usually wider than the measured one, in nine of them by 0.7 eV on average. So this gap may be too wide, and levels may lie nearer one edge or both than is given."]}, "run_times": ["HSE06 single point, with a search for lower states, in our DFT code (80 atoms): 199 s on 8 vCPUs (AMD EPYC).", "HSE06 relaxation, with a search for lower states, in our DFT code, 2 runs (80 to 81 atoms): 94 to 531 s each on 8 vCPUs (AMD EPYC, Intel Xeon).", "HSE06 band edges of the host in our DFT code (10 atoms): 11 s on 16 vCPUs (AMD EPYC).", "HSE06 relaxation of the host's own cell in our DFT code (10 atoms): 100 s on 8 vCPUs (Intel Xeon).", "HSE06 band edges of the host in our DFT code (10 atoms): 27 s on 8 vCPUs (Intel Xeon).", "HSE06 relaxation, with a search for lower states, in our DFT code, 8 runs (81 atoms): 15 to 21 s each on one H200.", "DD-RSH-CAM single point, with a search for lower states, in our DFT code (80 atoms): 254 s on 8 vCPUs (AMD EPYC).", "DD-RSH-CAM relaxation, with a search for lower states, in our DFT code, 2 runs (80 to 81 atoms): 207 to 625 s each on 8 vCPUs (AMD EPYC, Intel Xeon).", "DD-RSH-CAM band edges of the host in our DFT code (10 atoms): 16 s on 16 vCPUs (AMD EPYC).", "DD-RSH-CAM relaxation of the host's own cell in our DFT code (10 atoms): 52 s on 8 vCPUs (AMD EPYC).", "DD-RSH-CAM band edges of the host in our DFT code (10 atoms): 79 s on 8 vCPUs (Intel Xeon).", "DD-RSH-CAM relaxation, with a search for lower states, in our DFT code, 9 runs (80 to 81 atoms): 15 to 59 s each on one H200.", "HSE06 single point, with a search for lower states, in our DFT code (81 atoms): 9 s on one H200.", "DD-RSH-CAM single point, with a search for lower states, in our DFT code (81 atoms): 26 s on one H200.", "HSE06 single point of a reference in our DFT code (1 atoms): 16 s on 8 vCPUs (AMD EPYC).", "r²SCAN single point, with a search for lower states, in our DFT code, 4 runs (80 to 81 atoms): 37 to 123 s each on 8 vCPUs (AMD EPYC, Intel Xeon).", "r²SCAN single point of a reference in our DFT code (1 atoms): 4 s on 8 vCPUs (AMD EPYC).", "G₀W₀ of the host in our DFT code (10 atoms): 10 s on 16 vCPUs (AMD EPYC).", "G₀W₀ of a doped supercell in our DFT code (81 atoms): 362 s on 16 vCPUs (Intel Xeon)."]}